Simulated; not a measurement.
{"formula": "GeAsTe3", "space_group": "P2_1/m", "property": "plasma frequency and Fermi velocity", "method": {"name": "r²SCAN+rVV10", "program": "The DFT code and BoltzTraP2 26.3.1", "known_error": "In our tests on 28 metals, its plasma frequencies missed the measured ones by 13% in the median and were mostly too high, most of all in the magnets Fe and FeSn, at 1.7 and 2.6 times the measured."}, "notes": ["BoltzTraP2 interpolated the bands from 533 irreducible k-points. The sums over the Fermi surface are at 300 K, without spin–orbit coupling. The plasma frequency is Drude's, unscreened. All electrons are taken to have one mean free path λ, which isn't calculated. Correlations that make electrons heavier are left out."], "caution": "The crystal's structure or ground state is in some doubt; see the notes after the results.", "structure": {"cell": {"a": 7.128, "b": 3.934, "c": 10.529, "beta": 103.98}, "sites": [["Ge", "2e", 0.2267, 0.25, 0.0036], ["As", "2e", 0.3803, 0.25, 0.3507], ["Te", "2e", 0.5157, 0.25, 0.8295], ["Te", "2e", 0.7468, 0.25, 0.495], ["Te", "2e", 0.9672, 0.25, 0.1656]], "relaxed_in": "r²SCAN+rVV10", "starting_structure": "a calculated one from the Alexandria database"}, "values": {"plasma_frequency_eV": 2.77, "rms_fermi_velocity_1e5_m_per_s": 4.95, "resistivity_times_mean_free_path_1e-16_ohm_m2": 34.2, "lowest_plasma_frequency_eV": 1.77, "highest_plasma_frequency_eV": 3.73, "resistivity_times_mean_free_path_along_best_axis_1e-16_ohm_m2": 20.0, "resistivity_times_mean_free_path_along_worst_axis_1e-16_ohm_m2": 69.8}, "ground_state": {"method": "r²SCAN+rVV10", "program": "dft", "energy_above_hull_meV_per_atom": 52, "magnetic_order": "none"}, "notes_on_the_results": {"notes": ["The plasma frequency is 3.73 eV along b, 2.43 at 36° from the normal to the bc plane and 1.77 at 36° from c, with a root mean square of 2.77.", "The resistivity times λ is 20.0 × 10⁻¹⁶ Ω m² along b, 43.1 at 37° from the normal to the bc plane and 69.8 at 37° from c, with a harmonic mean of 34.2.", "The remaining notes are on the crystal's structure and ground state.", "Another structure of this formula, one built by analogy with a form of SnGeTe₃, in space group P-31m, whose strongest bonds, judged by their lengths, form layers, lies 37 meV per atom below the crystal."]}, "run_times": {"this_property": ["r²SCAN+rVV10 single point with band energies, 5 runs (10 atoms, 150 k-points): from 9 s (bands at 84 k-points) to 27 s (bands at 533 k-points) on 16 vCPUs (AMD EPYC), summing to 86 s.", "BoltzTraP2, band interpolation and Boltzmann transport, 3 runs (10 atoms, 4 bands): from 3 s (84 irreducible k-points) to 3 s (533 irreducible k-points) on 4 vCPUs (AMD EPYC), summing to 9 s.", "Together these used 24 vCPU-minutes."]}}